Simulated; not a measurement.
{"material": "amorphous Sc₀.₅Y₀.₅O₁.₀₉N₀.₂₇ on GaN", "family": "amorphous insulators on GaN and silicon carbide", "design": {"channel": "GaN", "host": "Y", "guest": "Sc", "share": 0.5, "nitrogen": 0.2}, "what": "one periodic stack of amorphous Sc₀.₅Y₀.₅O₁.₀₉N₀.₂₇ and GaN(0001), with two interfaces", "formula": "Ga120Sc23Y23H18N134O57", "method": "Quenched from the melt with the learned potential PET-MAD, and partly relaxed in r²SCAN with the channel's inner planes held. The barriers use this stack's line-up, HSE06 edges for the channel, and dielectric-dependent PBE0 edges for the vibrating glass. The channel is two mirrored halves, whose backs are capped with hydrogen and face each other across a gap.", "check_against_measurements": {"summary": "Barriers for holes were compared with 18 photoemission values from three groups, mostly of simple oxides on GaN. A change of insulator within one group's values was 0.63 eV off, against 1.03 eV for predicting no change, but among the metal oxides alone it was hardly better than predicting no change. Barriers for electrons failed the same check (1.6 eV off, no better than no change), and oxynitrides, the interface's own dipole and the other properties are unchecked.", "properties": {"barrier for holes": {"bar": "missed, with an error in a change of 0.63 eV, where 0.5 was allowed and predicting no change gives 1.03", "least_change_taken_as_resolved": "0.65 eV"}}, "failed": {"barrier for electrons": "an error in a change of 1.63 eV, against a bar of 0.50 and 1.60 for predicting no change"}}, "known_limit": "Against 12 measured cases on GaN and SiC, ten of this method's conduction edges were within about 0.8 eV, as often high as low. MgO's was about 3 eV too low, and that of an oxide of Al and Ti 1.5 eV too high. So a change in the barrier for electrons between insulators was no better than predicting none.", "caveats": ["By our own rule, a cell is partly crystallised if its cations' strongest Bragg peak is over half a perfect crystal's. Glassy ones have 0.15 to 0.4 of it, and some lie between.", "The hybrid's gaps of these glasses can miss those of real films by about 2 eV either way. Silica's is 9.9 eV against a measured 8.9 (Afanas'ev and Stesmans, 2000), and MgO's barriers on GaN are 2.3 eV for holes and 0.1 for electrons, against a measured 1.2 and 2.8 (Supardan and colleagues, 2019)."], "quench_ps": 13.8, "partly_crystallised": false, "strongest_bragg_peak_of_the_cations": 0.276, "barriers_ev": {"electrons": 1.04, "holes": -0.075}, "r2scan_gap_at_one_k_point_ev": 1.409, "largest_force_left_ev_angstrom": 0.099, "structure_from_learned_potential": {"lattice_angstrom": [[9.567, 5.524, 0.0], [-9.567, 5.524, 0.0], [0.0, 0.0, 47.81]], "sites_fractional": [["Ga", 0.9939, 0.5043, 0.5867], ["Ga", 0.1652, 0.8371, 0.5792], ["Ga", 0.9992, 0.0096, 0.5908], ["Ga", 0.1639, 0.3355, 0.5856], ["Ga", 0.3331, 0.6687, 0.5835], ["Ga", 0.3284, 0.1632, 0.5898], ["Ga", 0.4929, 0.4992, 0.5847], ["Ga", 0.6647, 0.837, 0.5847], ["Ga", 0.4986, 0.9955, 0.5877], ["Ga", 0.6608, 0.3325, 0.5878], ["Ga", 0.8298, 0.6718, 0.5875], ["Ga", 0.8314, 0.1715, 0.5883], ["N", 0.1614, 0.6675, 0.5725], ["N", 0.3343, 0.0018, 0.5734], ["N", 0.1655, 0.1682, 0.574], ["N", 0.3283, 0.5, 0.5715], ["N", 0.4978, 0.8345, 0.5715], ["N", 0.4948, 0.3299, 0.5737], ["N", 0.6636, 0.667, 0.573], ["N", 0.8341, 0.0066, 0.5737], ["N", 0.663, 0.1669, 0.5743], ["N", 0.8277, 0.5026, 0.5743], ["N", 0.9977, 0.8392, 0.5744], ["N", 0.9977, 0.3391, 0.5736], ["Ga", 0.1657, 0.6651, 0.5312], ["Ga", 0.3361, 0.0029, 0.532], ["Ga", 0.1667, 0.1663, 0.5332], ["Ga", 0.3326, 0.4991, 0.5315], ["Ga", 0.5004, 0.8343, 0.5316], ["Ga", 0.4993, 0.3321, 0.5329], ["Ga", 0.6662, 0.6666, 0.5323], ["Ga", 0.8344, 0.0019, 0.533], ["Ga", 0.6668, 0.1668, 0.5332], ["Ga", 0.832, 0.4999, 0.5329], ["Ga", 0.9974, 0.8346, 0.5323], ["Ga", 0.9995, 0.3335, 0.5327], ["N", 0.0, 0.5, 0.5191], ["N", 0.1667, 0.8333, 0.5191], ["N", 0.0, 0.0, 0.5191], ["N", 0.1667, 0.3333, 0.5191], ["N", 0.3333, 0.6667, 0.5191], ["N", 0.3333, 0.1667, 0.5191], ["N", 0.5, 0.5, 0.5191], ["N", 0.6667, 0.8333, 0.5191], ["N", 0.5, 0.0, 0.5191], ["N", 0.6667, 0.3333, 0.5191], ["N", 0.8333, 0.6667, 0.5191], ["N", 0.8333, 0.1667, 0.5191], ["Ga", 0.0, 0.5, 0.4782], ["Ga", 0.1667, 0.8333, 0.4782], ["Ga", 0.0, 0.0, 0.4782], ["Ga", 0.1667, 0.3333, 0.4782], ["Ga", 0.3333, 0.6667, 0.4782], ["Ga", 0.3333, 0.1667, 0.4782], ["Ga", 0.5, 0.5, 0.4782], ["Ga", 0.6667, 0.8333, 0.4782], ["Ga", 0.5, 0.0, 0.4782], ["Ga", 0.6667, 0.3333, 0.4782], ["Ga", 0.8333, 0.6667, 0.4782], ["Ga", 0.8333, 0.1667, 0.4782], ["N", 0.1667, 0.6667, 0.4648], ["N", 0.3333, 1.0, 0.4648], ["N", 0.1667, 0.1667, 0.4648], ["N", 0.3333, 0.5, 0.4648], ["N", 0.5, 0.8333, 0.4648], ["N", 0.5, 0.3333, 0.4648], ["N", 0.6667, 0.6667, 0.4648], ["N", 0.8333, 1.0, 0.4648], ["N", 0.6667, 0.1667, 0.4648], ["N", 0.8333, 0.5, 0.4648], ["N", 0.0, 0.8333, 0.4648], ["N", 1.0, 0.3333, 0.4648], ["Ga", 0.1667, 0.6667, 0.4239], ["Ga", 0.3333, 1.0, 0.4239], ["Ga", 0.1667, 0.1667, 0.4239], ["Ga", 0.3333, 0.5, 0.4239], ["Ga", 0.5, 0.8333, 0.4239], ["Ga", 0.5, 0.3333, 0.4239], ["Ga", 0.6667, 0.6667, 0.4239], ["Ga", 0.8333, 1.0, 0.4239], ["Ga", 0.6667, 0.1667, 0.4239], ["Ga", 0.8333, 0.5, 0.4239], ["Ga", 0.0, 0.8333, 0.4239], ["Ga", 1.0, 0.3333, 0.4239], ["N", 0.0, 0.5, 0.4105], ["N", 0.1667, 0.8333, 0.4105], ["N", 0.0, 0.0, 0.4105], ["N", 0.1667, 0.3333, 0.4105], ["N", 0.3333, 0.6667, 0.4105], ["N", 0.3333, 0.1667, 0.4105], ["N", 0.5, 0.5, 0.4105], ["N", 0.6667, 0.8333, 0.4105], ["N", 0.5, 0.0, 0.4105], ["N", 0.6667, 0.3333, 0.4105], ["N", 0.8333, 0.6667, 0.4105], ["N", 0.8333, 0.1667, 0.4105], ["Ga", 0.0, 0.5, 0.3696], ["Ga", 0.1667, 0.8333, 0.3696], ["Ga", 0.0, 0.0, 0.3696], ["Ga", 0.1667, 0.3333, 0.3696], ["Ga", 0.3333, 0.6667, 0.3696], ["Ga", 0.3333, 0.1667, 0.3696], ["Ga", 0.5, 0.5, 0.3696], ["Ga", 0.6667, 0.8333, 0.3696], ["Ga", 0.5, 0.0, 0.3696], ["Ga", 0.6667, 0.3333, 0.3696], ["Ga", 0.8333, 0.6667, 0.3696], ["Ga", 0.8333, 0.1667, 0.3696], ["N", 0.1667, 0.6667, 0.3562], ["N", 0.3333, 1.0, 0.3562], ["N", 0.1667, 0.1667, 0.3562], ["N", 0.3333, 0.5, 0.3562], ["N", 0.5, 0.8333, 0.3562], ["N", 0.5, 0.3333, 0.3562], ["N", 0.6667, 0.6667, 0.3562], ["N", 0.8333, 1.0, 0.3562], ["N", 0.6667, 0.1667, 0.3562], ["N", 0.8333, 0.5, 0.3562], ["N", 0.0, 0.8333, 0.3562], ["N", 1.0, 0.3333, 0.3562], ["H", 0.3333, 1.0, 0.3348], ["H", 0.1667, 0.1667, 0.3348], ["H", 0.3333, 0.5, 0.3348], ["H", 0.5, 0.8333, 0.3348], ["H", 0.6667, 0.6667, 0.3348], ["H", 0.6667, 0.1667, 0.3348], ["H", 0.8333, 0.5, 0.3348], ["H", 0.0, 0.8333, 0.3348], ["H", 1.0, 0.3333, 0.3348], ["Ga", 0.9977, 0.4975, 0.0011], ["Ga", 0.1676, 0.8303, 0.0008], ["Ga", 0.9997, 0.0, 0.0012], ["Ga", 0.1673, 0.3346, 0.0078], ["Ga", 0.3385, 0.6694, 0.0011], ["Ga", 0.3342, 0.1651, 0.998], ["Ga", 0.4952, 0.4925, 0.9975], ["Ga", 0.6676, 0.8319, 0.9996], ["Ga", 0.5015, 0.0016, 0.9987], ["Ga", 0.6708, 0.3374, 0.9998], ["Ga", 0.8304, 0.6665, 0.9986], ["Ga", 0.83, 0.1611, 0.9983], ["N", 0.1672, 0.6626, 0.0137], ["N", 0.3342, 0.0, 0.0128], ["N", 0.1701, 0.1675, 0.0133], ["N", 0.3341, 0.5018, 0.0144], ["N", 0.5036, 0.8374, 0.0134], ["N", 0.4995, 0.329, 0.013], ["N", 0.6616, 0.662, 0.0127], ["N", 0.8327, 0.997, 0.0141], ["N", 0.6672, 0.1679, 0.0128], ["N", 0.8348, 0.5027, 0.0137], ["N", 0.9993, 0.8317, 0.0131], ["N", 0.9975, 0.3304, 0.014], ["Ga", 0.1669, 0.6662, 0.0544], ["Ga", 0.3343, 0.0004, 0.0538], ["Ga", 0.1677, 0.1649, 0.0551], ["Ga", 0.336, 0.5022, 0.0553], ["Ga", 0.5014, 0.8349, 0.0542], ["Ga", 0.5, 0.3328, 0.0537], ["Ga", 0.6661, 0.666, 0.0535], ["Ga", 0.8327, 0.9994, 0.0543], ["Ga", 0.6665, 0.1668, 0.0536], ["Ga", 0.8328, 0.5006, 0.0543], ["Ga", 0.9992, 0.8321, 0.0541], ["Ga", 0.9976, 0.3326, 0.0552], ["N", 0.0, 0.5, 0.0677], ["N", 0.1667, 0.8333, 0.0677], ["N", 0.0, 0.0, 0.0677], ["N", 0.1667, 0.3333, 0.0677], ["N", 0.3333, 0.6667, 0.0677], ["N", 0.3333, 0.1667, 0.0677], ["N", 0.5, 0.5, 0.0677], ["N", 0.6667, 0.8333, 0.0677], ["N", 0.5, 0.0, 0.0677], ["N", 0.6667, 0.3333, 0.0677], ["N", 0.8333, 0.6667, 0.0677], ["N", 0.8333, 0.1667, 0.0677], ["Ga", 0.0, 0.5, 0.1086], ["Ga", 0.1667, 0.8333, 0.1086], ["Ga", 0.0, 0.0, 0.1086], ["Ga", 0.1667, 0.3333, 0.1086], ["Ga", 0.3333, 0.6667, 0.1086], ["Ga", 0.3333, 0.1667, 0.1086], ["Ga", 0.5, 0.5, 0.1086], ["Ga", 0.6667, 0.8333, 0.1086], ["Ga", 0.5, 0.0, 0.1086], ["Ga", 0.6667, 0.3333, 0.1086], ["Ga", 0.8333, 0.6667, 0.1086], ["Ga", 0.8333, 0.1667, 0.1086], ["N", 0.1667, 0.6667, 0.122], ["N", 0.3333, 1.0, 0.122], ["N", 0.1667, 0.1667, 0.122], ["N", 0.3333, 0.5, 0.122], ["N", 0.5, 0.8333, 0.122], ["N", 0.5, 0.3333, 0.122], ["N", 0.6667, 0.6667, 0.122], ["N", 0.8333, 1.0, 0.122], ["N", 0.6667, 0.1667, 0.122], ["N", 0.8333, 0.5, 0.122], ["N", 0.0, 0.8333, 0.122], ["N", 1.0, 0.3333, 0.122], ["Ga", 0.1667, 0.6667, 0.163], ["Ga", 0.3333, 1.0, 0.163], ["Ga", 0.1667, 0.1667, 0.163], ["Ga", 0.3333, 0.5, 0.163], ["Ga", 0.5, 0.8333, 0.163], ["Ga", 0.5, 0.3333, 0.163], ["Ga", 0.6667, 0.6667, 0.163], ["Ga", 0.8333, 1.0, 0.163], ["Ga", 0.6667, 0.1667, 0.163], ["Ga", 0.8333, 0.5, 0.163], ["Ga", 0.0, 0.8333, 0.163], ["Ga", 1.0, 0.3333, 0.163], ["N", 0.0, 0.5, 0.1764], ["N", 0.1667, 0.8333, 0.1764], ["N", 0.0, 0.0, 0.1764], ["N", 0.1667, 0.3333, 0.1764], ["N", 0.3333, 0.6667, 0.1764], ["N", 0.3333, 0.1667, 0.1764], ["N", 0.5, 0.5, 0.1764], ["N", 0.6667, 0.8333, 0.1764], ["N", 0.5, 0.0, 0.1764], ["N", 0.6667, 0.3333, 0.1764], ["N", 0.8333, 0.6667, 0.1764], ["N", 0.8333, 0.1667, 0.1764], ["Ga", 0.0, 0.5, 0.2173], ["Ga", 0.1667, 0.8333, 0.2173], ["Ga", 0.0, 0.0, 0.2173], ["Ga", 0.1667, 0.3333, 0.2173], ["Ga", 0.3333, 0.6667, 0.2173], ["Ga", 0.3333, 0.1667, 0.2173], ["Ga", 0.5, 0.5, 0.2173], ["Ga", 0.6667, 0.8333, 0.2173], ["Ga", 0.5, 0.0, 0.2173], ["Ga", 0.6667, 0.3333, 0.2173], ["Ga", 0.8333, 0.6667, 0.2173], ["Ga", 0.8333, 0.1667, 0.2173], ["N", 0.1667, 0.6667, 0.2307], ["N", 0.3333, 1.0, 0.2307], ["N", 0.1667, 0.1667, 0.2307], ["N", 0.3333, 0.5, 0.2307], ["N", 0.5, 0.8333, 0.2307], ["N", 0.5, 0.3333, 0.2307], ["N", 0.6667, 0.6667, 0.2307], ["N", 0.8333, 1.0, 0.2307], ["N", 0.6667, 0.1667, 0.2307], ["N", 0.8333, 0.5, 0.2307], ["N", 0.0, 0.8333, 0.2307], ["N", 1.0, 0.3333, 0.2307], ["H", 0.3333, 1.0, 0.252], ["H", 0.1667, 0.1667, 0.252], ["H", 0.3333, 0.5, 0.252], ["H", 0.5, 0.8333, 0.252], ["H", 0.6667, 0.6667, 0.252], ["H", 0.6667, 0.1667, 0.252], ["H", 0.8333, 0.5, 0.252], ["H", 0.0, 0.8333, 0.252], ["H", 1.0, 0.3333, 0.252], ["O", 0.3283, 0.7789, 0.907], ["Y", 0.1362, 0.0133, 0.6608], ["Y", 0.6679, 0.6773, 0.8351], ["Y", 0.3671, 0.6004, 0.8873], ["Y", 0.4857, 0.7922, 0.6508], ["O", 0.4935, 0.9754, 0.6258], ["O", 0.0302, 0.6924, 0.9135], ["O", 0.8138, 0.6553, 0.9601], ["Y", 0.1267, 0.5963, 0.7636], ["O", 0.9189, 0.8878, 0.9131], ["O", 0.1639, 0.3462, 0.6251], ["Sc", 0.6567, 0.3643, 0.7045], ["O", 0.9054, 0.7921, 0.746], ["O", 0.4271, 0.4487, 0.9023], ["Y", 0.6988, 0.0646, 0.7064], ["Sc", 0.0073, 0.3712, 0.8737], ["Sc", 0.7278, 0.3749, 0.8822], ["N", 0.1669, 0.5637, 0.8606], ["O", 0.1899, 0.8486, 0.6698], ["Y", 0.5206, 0.1914, 0.9394], ["O", 0.5984, 0.222, 0.8007], ["O", 0.6682, 0.8314, 0.96], ["O", 0.9881, 0.4834, 0.9621], ["O", 0.3201, 0.1444, 0.9584], ["N", 0.2965, 0.0476, 0.7866], ["Sc", 0.7598, 0.396, 0.8187], ["O", 0.3075, 0.6134, 0.7865], ["O", 0.169, 0.8142, 0.9629], ["O", 0.6933, 0.2285, 0.6799], ["O", 0.6323, 0.7007, 0.6711], ["N", 0.8708, 0.5023, 0.7837], ["Y", 0.8369, 0.2895, 0.7636], ["O", 0.931, 0.8378, 0.6782], ["Sc", 0.4158, 0.0585, 0.8196], ["O", 0.6405, 0.2273, 0.7371], ["N", 0.4843, 0.3287, 0.6784], ["O", 0.5598, 0.7505, 0.9095], ["O", 0.0933, 0.2605, 0.8526], ["Y", 0.2802, 0.3206, 0.9335], ["Y", 0.4396, 0.6017, 0.7536], ["Sc", 0.5017, 0.8389, 0.9392], ["O", 0.2883, 0.3944, 0.732], ["Y", 0.4978, 0.1351, 0.6521], ["Sc", 0.2026, 0.144, 0.8069], ["Sc", 0.3204, 0.3155, 0.6441], ["N", 0.3188, 0.1433, 0.6292], ["N", 0.8005, 0.5321, 0.6821], ["O", 0.6849, 0.3555, 0.9608], ["Y", 0.2885, 0.7997, 0.7042], ["O", 0.2914, 0.3283, 0.7891], ["N", 0.4532, 0.4584, 0.9601], ["Y", 0.1178, 0.9361, 0.9358], ["Y", 0.8143, 0.9113, 0.7645], ["O", 0.2693, 0.6208, 0.6759], ["O", 0.8501, 0.8371, 0.8568], ["Sc", 0.8078, 0.87, 0.6491], ["N", 0.9892, 0.0199, 0.6297], ["N", 0.8684, 0.3811, 0.9076], ["O", 0.1168, 0.8876, 0.8762], ["O", 0.8296, 0.6871, 0.6264], ["Sc", 0.3219, 0.2706, 0.7062], ["Y", 0.2295, 0.4665, 0.8225], ["Sc", 0.9074, 0.7459, 0.8879], ["Y", 0.478, 0.2328, 0.7627], ["N", 0.8378, 0.148, 0.9603], ["O", 0.741, 0.552, 0.9033], ["O", 0.1688, 0.4405, 0.9208], ["O", 0.0132, 0.3757, 0.671], ["O", 0.851, 0.2158, 0.6262], ["N", 0.0279, 0.3941, 0.7374], ["Y", 0.7572, 0.7061, 0.707], ["Sc", 0.8344, 0.3521, 0.6511], ["O", 0.494, 0.9369, 0.6869], ["O", 0.7051, 0.7098, 0.7907], ["O", 0.322, 0.6657, 0.6213], ["O", 0.6546, 0.8356, 0.6225], ["O", 0.3035, 0.1139, 0.7303], ["Y", 0.6185, 0.6177, 0.9344], ["Sc", 0.7846, 0.6092, 0.7671], ["O", 0.8372, 0.3461, 0.8506], ["O", 0.8016, 0.086, 0.7484], ["O", 0.2193, 0.128, 0.9043], ["O", 0.168, 0.7937, 0.742], ["Sc", 0.3196, 0.0584, 0.8765], ["N", 0.4425, 0.5526, 0.846], ["Y", 0.6372, 0.5187, 0.6493], ["O", 0.292, 0.6363, 0.7301], ["Sc", 0.8524, 0.9969, 0.9405], ["O", 0.5223, 0.2226, 0.8925], ["O", 0.3599, 0.9263, 0.8528], ["O", 0.9478, 0.1528, 0.9078], ["Sc", 0.1636, 0.5156, 0.6424], ["O", 0.5059, 0.0076, 0.9587], ["Sc", 0.2028, 0.7557, 0.8739], ["Y", 0.1718, 0.6426, 0.939], ["Y", 0.9787, 0.6854, 0.6577], ["O", 0.6725, 0.4778, 0.8447], ["O", 0.6389, 0.7778, 0.7356], ["Sc", 0.1164, 0.2826, 0.7625], ["O", 0.0355, 0.3399, 0.7922], ["N", 0.3279, 0.1598, 0.8414], ["O", 0.4658, 0.4815, 0.6227], ["O", 0.8175, 0.0288, 0.6748], ["Sc", 0.1537, 0.9578, 0.7537], ["Sc", 0.9536, 0.3058, 0.9349], ["Sc", 0.9861, 0.1859, 0.6529], ["O", 0.9984, 0.5324, 0.6267], ["Sc", 0.8507, 0.5212, 0.9373], ["O", 0.6634, 0.3353, 0.6273], ["Sc", 0.1639, 0.4487, 0.7061], ["Y", 0.4516, 0.3714, 0.8626], ["N", 0.1727, 0.2231, 0.6776], ["Y", 0.0228, 0.064, 0.8774], ["O", 0.015, 0.0136, 0.9628], ["O", 0.0513, 0.0678, 0.773], ["O", 0.359, 0.6896, 0.9626], ["O", 0.6251, 0.4843, 0.7403]]}, "structure_after_r2scan": {"lattice_angstrom": [[9.567, 5.524, 0.0], [-9.567, 5.524, 0.0], [0.0, 0.0, 47.81]], "sites_fractional": [["Ga", 0.9958, 0.5038, 0.587], ["Ga", 0.1672, 0.8366, 0.5796], ["Ga", 0.0004, 0.0089, 0.591], ["Ga", 0.1657, 0.3352, 0.5859], ["Ga", 0.3352, 0.6685, 0.5839], ["Ga", 0.3301, 0.1626, 0.5901], ["Ga", 0.4946, 0.4987, 0.5851], ["Ga", 0.6665, 0.8364, 0.5852], ["Ga", 0.5006, 0.9955, 0.5879], ["Ga", 0.6626, 0.332, 0.5879], ["Ga", 0.8317, 0.6708, 0.5877], ["Ga", 0.8331, 0.1712, 0.5883], ["N", 0.1635, 0.6671, 0.5726], ["N", 0.3362, 0.0014, 0.5734], ["N", 0.167, 0.1681, 0.5741], ["N", 0.3303, 0.5, 0.5718], ["N", 0.4999, 0.8343, 0.5717], ["N", 0.4967, 0.3302, 0.5738], ["N", 0.6655, 0.6667, 0.5732], ["N", 0.8352, 0.006, 0.5738], ["N", 0.6648, 0.1668, 0.5743], ["N", 0.8297, 0.5021, 0.5743], ["N", 0.9992, 0.8383, 0.5745], ["N", 0.9996, 0.3391, 0.5737], ["Ga", 0.1659, 0.665, 0.5315], ["Ga", 0.3363, 0.003, 0.5322], ["Ga", 0.1668, 0.1664, 0.5335], ["Ga", 0.3328, 0.4991, 0.5318], ["Ga", 0.5007, 0.8344, 0.5319], ["Ga", 0.4994, 0.3322, 0.5332], ["Ga", 0.6663, 0.6665, 0.5326], ["Ga", 0.8345, 0.0018, 0.5332], ["Ga", 0.6669, 0.1668, 0.5333], ["Ga", 0.8321, 0.4999, 0.5331], ["Ga", 0.9977, 0.8346, 0.5325], ["Ga", 0.9998, 0.3336, 0.5329], ["N", 0.0, 0.5, 0.5191], ["N", 0.1667, 0.8333, 0.5191], ["N", 0.0, 0.0, 0.5191], ["N", 0.1667, 0.3333, 0.5191], ["N", 0.3333, 0.6667, 0.5191], ["N", 0.3333, 0.1667, 0.5191], ["N", 0.5, 0.5, 0.5191], ["N", 0.6667, 0.8333, 0.5191], ["N", 0.5, 0.0, 0.5191], ["N", 0.6667, 0.3333, 0.5191], ["N", 0.8333, 0.6667, 0.5191], ["N", 0.8333, 0.1667, 0.5191], ["Ga", 0.0, 0.5, 0.4782], ["Ga", 0.1667, 0.8333, 0.4782], ["Ga", 0.0, 0.0, 0.4782], ["Ga", 0.1667, 0.3333, 0.4782], ["Ga", 0.3333, 0.6667, 0.4782], ["Ga", 0.3333, 0.1667, 0.4782], ["Ga", 0.5, 0.5, 0.4782], ["Ga", 0.6667, 0.8333, 0.4782], ["Ga", 0.5, 0.0, 0.4782], ["Ga", 0.6667, 0.3333, 0.4782], ["Ga", 0.8333, 0.6667, 0.4782], ["Ga", 0.8333, 0.1667, 0.4782], ["N", 0.1667, 0.6667, 0.4648], ["N", 0.3333, 1.0, 0.4648], ["N", 0.1667, 0.1667, 0.4648], ["N", 0.3333, 0.5, 0.4648], ["N", 0.5, 0.8333, 0.4648], ["N", 0.5, 0.3333, 0.4648], ["N", 0.6667, 0.6667, 0.4648], ["N", 0.8333, 1.0, 0.4648], ["N", 0.6667, 0.1667, 0.4648], ["N", 0.8333, 0.5, 0.4648], ["N", 0.0, 0.8333, 0.4648], ["N", 1.0, 0.3333, 0.4648], ["Ga", 0.1667, 0.6667, 0.4239], ["Ga", 0.3333, 1.0, 0.4239], ["Ga", 0.1667, 0.1667, 0.4239], ["Ga", 0.3333, 0.5, 0.4239], ["Ga", 0.5, 0.8333, 0.4239], ["Ga", 0.5, 0.3333, 0.4239], ["Ga", 0.6667, 0.6667, 0.4239], ["Ga", 0.8333, 1.0, 0.4239], ["Ga", 0.6667, 0.1667, 0.4239], ["Ga", 0.8333, 0.5, 0.4239], ["Ga", 0.0, 0.8333, 0.4239], ["Ga", 1.0, 0.3333, 0.4239], ["N", 0.0, 0.5, 0.4105], ["N", 0.1667, 0.8333, 0.4105], ["N", 0.0, 0.0, 0.4105], ["N", 0.1667, 0.3333, 0.4105], ["N", 0.3333, 0.6667, 0.4105], ["N", 0.3333, 0.1667, 0.4105], ["N", 0.5, 0.5, 0.4105], ["N", 0.6667, 0.8333, 0.4105], ["N", 0.5, 0.0, 0.4105], ["N", 0.6667, 0.3333, 0.4105], ["N", 0.8333, 0.6667, 0.4105], ["N", 0.8333, 0.1667, 0.4105], ["Ga", 0.0, 0.5, 0.3696], ["Ga", 0.1667, 0.8333, 0.3696], ["Ga", 0.0, 0.0, 0.3696], ["Ga", 0.1667, 0.3333, 0.3696], ["Ga", 0.3333, 0.6667, 0.3696], ["Ga", 0.3333, 0.1667, 0.3696], ["Ga", 0.5, 0.5, 0.3696], ["Ga", 0.6667, 0.8333, 0.3696], ["Ga", 0.5, 0.0, 0.3696], ["Ga", 0.6667, 0.3333, 0.3696], ["Ga", 0.8333, 0.6667, 0.3696], ["Ga", 0.8333, 0.1667, 0.3696], ["N", 0.1667, 0.6667, 0.3562], ["N", 0.3333, 1.0, 0.3562], ["N", 0.1667, 0.1667, 0.3562], ["N", 0.3333, 0.5, 0.3562], ["N", 0.5, 0.8333, 0.3562], ["N", 0.5, 0.3333, 0.3562], ["N", 0.6667, 0.6667, 0.3562], ["N", 0.8333, 1.0, 0.3562], ["N", 0.6667, 0.1667, 0.3562], ["N", 0.8333, 0.5, 0.3562], ["N", 0.0, 0.8333, 0.3562], ["N", 1.0, 0.3333, 0.3562], ["H", 0.3333, 1.0, 0.3348], ["H", 0.1667, 0.1667, 0.3348], ["H", 0.3333, 0.5, 0.3348], ["H", 0.5, 0.8333, 0.3348], ["H", 0.6667, 0.6667, 0.3348], ["H", 0.6667, 0.1667, 0.3348], ["H", 0.8333, 0.5, 0.3348], ["H", 0.0, 0.8333, 0.3348], ["H", 1.0, 0.3333, 0.3348], ["Ga", 0.9989, 0.497, 0.0011], ["Ga", 0.1692, 0.83, 0.0009], ["Ga", 0.001, 0.9993, 0.001], ["Ga", 0.1687, 0.335, 0.0076], ["Ga", 0.3394, 0.6693, 0.0009], ["Ga", 0.3354, 0.1646, 0.9981], ["Ga", 0.4949, 0.4914, 0.9977], ["Ga", 0.6689, 0.8316, 0.9992], ["Ga", 0.5031, 0.0009, 0.9985], ["Ga", 0.6715, 0.3369, 0.9998], ["Ga", 0.8311, 0.666, 0.9988], ["Ga", 0.8322, 0.1611, 0.998], ["N", 0.1683, 0.6624, 0.0138], ["N", 0.336, 0.9995, 0.0129], ["N", 0.1708, 0.1672, 0.0133], ["N", 0.3353, 0.5024, 0.0146], ["N", 0.5052, 0.8372, 0.0132], ["N", 0.5005, 0.3285, 0.0131], ["N", 0.6628, 0.6623, 0.0127], ["N", 0.834, 0.9962, 0.0139], ["N", 0.6687, 0.1674, 0.0127], ["N", 0.8358, 0.5022, 0.0136], ["N", 0.0008, 0.8313, 0.0132], ["N", 0.9985, 0.3304, 0.014], ["Ga", 0.1669, 0.6661, 0.0544], ["Ga", 0.3345, 0.0004, 0.0537], ["Ga", 0.1677, 0.1649, 0.0549], ["Ga", 0.336, 0.5025, 0.0552], ["Ga", 0.5018, 0.8351, 0.054], ["Ga", 0.5001, 0.3327, 0.0536], ["Ga", 0.6662, 0.6662, 0.0534], ["Ga", 0.8327, 0.9992, 0.0541], ["Ga", 0.6665, 0.1667, 0.0535], ["Ga", 0.833, 0.5006, 0.0542], ["Ga", 0.9993, 0.8321, 0.0539], ["Ga", 0.9976, 0.3326, 0.055], ["N", 0.0, 0.5, 0.0677], ["N", 0.1667, 0.8333, 0.0677], ["N", 0.0, 0.0, 0.0677], ["N", 0.1667, 0.3333, 0.0677], ["N", 0.3333, 0.6667, 0.0677], ["N", 0.3333, 0.1667, 0.0677], ["N", 0.5, 0.5, 0.0677], ["N", 0.6667, 0.8333, 0.0677], ["N", 0.5, 0.0, 0.0677], ["N", 0.6667, 0.3333, 0.0677], ["N", 0.8333, 0.6667, 0.0677], ["N", 0.8333, 0.1667, 0.0677], ["Ga", 0.0, 0.5, 0.1086], ["Ga", 0.1667, 0.8333, 0.1086], ["Ga", 0.0, 0.0, 0.1086], ["Ga", 0.1667, 0.3333, 0.1086], ["Ga", 0.3333, 0.6667, 0.1086], ["Ga", 0.3333, 0.1667, 0.1086], ["Ga", 0.5, 0.5, 0.1086], ["Ga", 0.6667, 0.8333, 0.1086], ["Ga", 0.5, 0.0, 0.1086], ["Ga", 0.6667, 0.3333, 0.1086], ["Ga", 0.8333, 0.6667, 0.1086], ["Ga", 0.8333, 0.1667, 0.1086], ["N", 0.1667, 0.6667, 0.122], ["N", 0.3333, 1.0, 0.122], ["N", 0.1667, 0.1667, 0.122], ["N", 0.3333, 0.5, 0.122], ["N", 0.5, 0.8333, 0.122], ["N", 0.5, 0.3333, 0.122], ["N", 0.6667, 0.6667, 0.122], ["N", 0.8333, 1.0, 0.122], ["N", 0.6667, 0.1667, 0.122], ["N", 0.8333, 0.5, 0.122], ["N", 0.0, 0.8333, 0.122], ["N", 1.0, 0.3333, 0.122], ["Ga", 0.1667, 0.6667, 0.163], ["Ga", 0.3333, 1.0, 0.163], ["Ga", 0.1667, 0.1667, 0.163], ["Ga", 0.3333, 0.5, 0.163], ["Ga", 0.5, 0.8333, 0.163], ["Ga", 0.5, 0.3333, 0.163], ["Ga", 0.6667, 0.6667, 0.163], ["Ga", 0.8333, 1.0, 0.163], ["Ga", 0.6667, 0.1667, 0.163], ["Ga", 0.8333, 0.5, 0.163], ["Ga", 0.0, 0.8333, 0.163], ["Ga", 1.0, 0.3333, 0.163], ["N", 0.0, 0.5, 0.1764], ["N", 0.1667, 0.8333, 0.1764], ["N", 0.0, 0.0, 0.1764], ["N", 0.1667, 0.3333, 0.1764], ["N", 0.3333, 0.6667, 0.1764], ["N", 0.3333, 0.1667, 0.1764], ["N", 0.5, 0.5, 0.1764], ["N", 0.6667, 0.8333, 0.1764], ["N", 0.5, 0.0, 0.1764], ["N", 0.6667, 0.3333, 0.1764], ["N", 0.8333, 0.6667, 0.1764], ["N", 0.8333, 0.1667, 0.1764], ["Ga", 0.0, 0.5, 0.2173], ["Ga", 0.1667, 0.8333, 0.2173], ["Ga", 0.0, 0.0, 0.2173], ["Ga", 0.1667, 0.3333, 0.2173], ["Ga", 0.3333, 0.6667, 0.2173], ["Ga", 0.3333, 0.1667, 0.2173], ["Ga", 0.5, 0.5, 0.2173], ["Ga", 0.6667, 0.8333, 0.2173], ["Ga", 0.5, 0.0, 0.2173], ["Ga", 0.6667, 0.3333, 0.2173], ["Ga", 0.8333, 0.6667, 0.2173], ["Ga", 0.8333, 0.1667, 0.2173], ["N", 0.1667, 0.6667, 0.2307], ["N", 0.3333, 1.0, 0.2307], ["N", 0.1667, 0.1667, 0.2307], ["N", 0.3333, 0.5, 0.2307], ["N", 0.5, 0.8333, 0.2307], ["N", 0.5, 0.3333, 0.2307], ["N", 0.6667, 0.6667, 0.2307], ["N", 0.8333, 1.0, 0.2307], ["N", 0.6667, 0.1667, 0.2307], ["N", 0.8333, 0.5, 0.2307], ["N", 0.0, 0.8333, 0.2307], ["N", 1.0, 0.3333, 0.2307], ["H", 0.3333, 1.0, 0.252], ["H", 0.1667, 0.1667, 0.252], ["H", 0.3333, 0.5, 0.252], ["H", 0.5, 0.8333, 0.252], ["H", 0.6667, 0.6667, 0.252], ["H", 0.6667, 0.1667, 0.252], ["H", 0.8333, 0.5, 0.252], ["H", 0.0, 0.8333, 0.252], ["H", 1.0, 0.3333, 0.252], ["O", 0.3292, 0.7759, 0.9063], ["Y", 0.1379, 0.0116, 0.6618], ["Y", 0.6681, 0.6716, 0.8358], ["Y", 0.3661, 0.591, 0.888], ["Y", 0.4883, 0.7935, 0.6513], ["O", 0.4966, 0.9764, 0.6259], ["O", 0.0264, 0.6911, 0.9155], ["O", 0.8133, 0.6533, 0.9605], ["Y", 0.1261, 0.5928, 0.7639], ["O", 0.9217, 0.8869, 0.9126], ["O", 0.1666, 0.3452, 0.6252], ["Sc", 0.6601, 0.3625, 0.7046], ["O", 0.9069, 0.7881, 0.7465], ["O", 0.4278, 0.4397, 0.903], ["Y", 0.7037, 0.0686, 0.7069], ["Sc", 0.0038, 0.3574, 0.8732], ["Sc", 0.7288, 0.3704, 0.8821], ["N", 0.164, 0.5523, 0.8609], ["O", 0.1948, 0.8502, 0.6705], ["Y", 0.5211, 0.1877, 0.9391], ["O", 0.6023, 0.2179, 0.7999], ["O", 0.6704, 0.8325, 0.9597], ["O", 0.9903, 0.4822, 0.9621], ["O", 0.3227, 0.1426, 0.9588], ["N", 0.2991, 0.0447, 0.7863], ["Sc", 0.7612, 0.3911, 0.8188], ["O", 0.3028, 0.6012, 0.7864], ["O", 0.1749, 0.8142, 0.9632], ["O", 0.6969, 0.2288, 0.6796], ["O", 0.6351, 0.6995, 0.6714], ["N", 0.8727, 0.4992, 0.7839], ["Y", 0.8392, 0.2834, 0.7644], ["O", 0.9333, 0.8359, 0.6786], ["Sc", 0.4201, 0.0565, 0.8191], ["O", 0.6432, 0.2177, 0.7363], ["N", 0.4884, 0.3295, 0.6784], ["O", 0.5587, 0.7431, 0.9096], ["O", 0.0979, 0.2518, 0.8515], ["Y", 0.28, 0.3129, 0.9337], ["Y", 0.4364, 0.5928, 0.7539], ["Sc", 0.5017, 0.8354, 0.9388], ["O", 0.2874, 0.3892, 0.7321], ["Y", 0.4996, 0.1325, 0.6528], ["Sc", 0.2044, 0.1414, 0.8072], ["Sc", 0.323, 0.3136, 0.6444], ["N", 0.321, 0.1415, 0.6294], ["N", 0.8048, 0.5306, 0.6823], ["O", 0.6836, 0.3521, 0.9609], ["Y", 0.2928, 0.8001, 0.7051], ["O", 0.2903, 0.3247, 0.7893], ["N", 0.4496, 0.4571, 0.9605], ["Y", 0.118, 0.9296, 0.9357], ["Y", 0.814, 0.9045, 0.7654], ["O", 0.2704, 0.6234, 0.6762], ["O", 0.8531, 0.8307, 0.857], ["Sc", 0.8099, 0.8697, 0.6497], ["N", 0.9927, 0.0179, 0.6299], ["N", 0.8703, 0.3788, 0.9077], ["O", 0.1189, 0.8775, 0.8756], ["O", 0.8335, 0.6849, 0.6266], ["Sc", 0.3247, 0.2685, 0.7065], ["Y", 0.2297, 0.4584, 0.823], ["Sc", 0.9095, 0.7399, 0.8883], ["Y", 0.4833, 0.2264, 0.762], ["N", 0.8492, 0.1501, 0.9604], ["O", 0.7415, 0.547, 0.9036], ["O", 0.1739, 0.439, 0.9218], ["O", 0.0162, 0.3751, 0.6709], ["O", 0.8538, 0.214, 0.626], ["N", 0.0271, 0.3898, 0.7374], ["Y", 0.7597, 0.7043, 0.7074], ["Sc", 0.8369, 0.3513, 0.6509], ["O", 0.4983, 0.9378, 0.6872], ["O", 0.7065, 0.702, 0.7915], ["O", 0.3253, 0.6658, 0.6216], ["O", 0.6571, 0.8342, 0.6228], ["O", 0.3038, 0.1083, 0.7296], ["Y", 0.6182, 0.6131, 0.9347], ["Sc", 0.7839, 0.6028, 0.7672], ["O", 0.8343, 0.3348, 0.8506], ["O", 0.8021, 0.0789, 0.7489], ["O", 0.2219, 0.1188, 0.9041], ["O", 0.1718, 0.7912, 0.7428], ["Sc", 0.3231, 0.0512, 0.8761], ["N", 0.4416, 0.5457, 0.8468], ["Y", 0.6405, 0.5186, 0.6495], ["O", 0.2924, 0.6323, 0.7305], ["Sc", 0.8568, 0.9965, 0.94], ["O", 0.5247, 0.2159, 0.8922], ["O", 0.3634, 0.9204, 0.8514], ["O", 0.9553, 0.156, 0.9066], ["Sc", 0.1674, 0.5154, 0.6427], ["O", 0.5108, 0.0067, 0.9587], ["Sc", 0.2092, 0.7509, 0.8719], ["Y", 0.1728, 0.6419, 0.9385], ["Y", 0.9832, 0.6853, 0.6581], ["O", 0.6751, 0.4737, 0.8447], ["O", 0.6397, 0.7669, 0.7367], ["Sc", 0.1172, 0.2774, 0.7628], ["O", 0.0312, 0.3291, 0.7924], ["N", 0.332, 0.155, 0.8411], ["O", 0.4686, 0.4807, 0.6231], ["O", 0.8216, 0.0291, 0.6749], ["Sc", 0.1544, 0.9548, 0.7539], ["Sc", 0.9606, 0.3074, 0.9345], ["Sc", 0.9887, 0.1858, 0.653], ["O", 0.002, 0.5319, 0.6267], ["Sc", 0.8501, 0.5176, 0.9378], ["O", 0.6657, 0.3345, 0.6272], ["Sc", 0.1648, 0.4463, 0.7065], ["Y", 0.4525, 0.3655, 0.863], ["N", 0.1756, 0.2231, 0.6778], ["Y", 0.0251, 0.0555, 0.877], ["O", 0.0159, 0.0075, 0.9627], ["O", 0.0526, 0.0627, 0.7733], ["O", 0.3592, 0.6898, 0.9626], ["O", 0.6243, 0.4727, 0.7403]]}, "definitions": "The barrier for holes is the channel's valence edge less the insulator's, and that for electrons is the insulator's conduction edge less the channel's. By our own rule, the glass's valence edge passes over one filled level for every 20 anions, which in oxides usually puts it 0.2 to 0.7 eV under the highest, and with nitrogen can put it further. Its conduction edge passes over up to as many empty levels that are spread over fewer than ten atoms.", "run_times": ["r²SCAN and HSE06 on the channel's crystal (4 atoms): 11 s on 16 vCPUs (Intel Xeon).", "melt, quench and vibrations of the glass with PET-MAD, 6 runs (104 atoms): 1,481 to 5,841 s each on 4 vCPUs (AMD EPYC).", "r²SCAN relaxation of the glass in the DFT code, 6 runs (104 atoms): 100 to 477 s each on 16 vCPUs (AMD EPYC).", "levels of the glass in the DFT code, once with HSE06 and twice with dielectric-dependent PBE0, 6 runs (104 atoms): 223 to 449 s each on 16 vCPUs (AMD EPYC, Intel Xeon).", "melt and quench of the insulator on the channel with PET-MAD, 10 runs (285 atoms): 625 to 1,804 s each on 16 vCPUs (AMD EPYC, Intel Xeon).", "r²SCAN relaxation of the stack in the DFT code, 10 runs (375 atoms): 443 to 846 s each on 16 vCPUs (Intel Xeon)."]}